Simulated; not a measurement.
{"property": "migration barrier, by several methods", "host": "HfO2", "host_structure": "monoclinic", "defect": "interstitial Ni", "charge": 2, "unpaired_electrons": 0, "definition": "The highest point of the lowest path that was found on which the guest can travel without end in at least one direction, counted from the defect's lowest form (a form is a relaxed local minimum), at a fixed charge and spin. As for diffusion in equilibrium, the path needn't pass through that form, though a guest that starts there has to get out of it first. The guest may take a host atom's site while that atom stays beside it (within 3.3 Å for the lowest form, unless the path has a lower one, and about 4.7 Å on the way, or 0.3 Å more in the larger cell). It leaves out the energy to form the defect, and any trapping at others. That path is r²SCAN's, for travel within the (1 0 0) plane. A rough first look in r²SCAN tried the charges +2, +1 and 0. This one was taken as the lowest of those over part of the gap. It needn't be the stable one at a given Fermi level.", "in_every_method": "The structures are r²SCAN's, in fixed supercells on the host's r²SCAN lattice, and the other methods' values are at those. A method shares the doubts of those that it builds on. There is no zero-point, thermal or spin–orbit term, and the two functionals have no added dispersion term. The values are for supercells with no spin polarisation, and a state with opposite moments on two parts of the defect can be lower. A charged cell has a uniform background, and no correction, which would nearly cancel in a barrier.", "check_against_measurements": "The only measured barriers of interstitials in oxides were of H, Li and He in TiO₂, SnO₂ and In₂O₃. The methods agreed far better with each other than with those. The search can miss a lower form or path, which no later method would mend, and a measured barrier can include trapping or be along a harder direction.", "methods": [{"method": "r²SCAN", "program": "dft", "how": "Plane-wave PAW DFT, on the host's r²SCAN lattice, with the supercell fixed and all atoms free. Forms were relaxed from many starts and joined by climbing-image elastic bands, in r²SCAN at 420 eV, in 96 sites with one mean-value k-point. The search then went on from its low forms and hops in 240 sites with the Γ point. In all it took 321 relaxations and 218 bands in r²SCAN. r²SCAN's barrier is from single points on the deciding structures, at 520 eV with one mean-value k-point. Those runs were made earlier, and aren't among the times below.", "known_error": "It missed 5 measured barriers in oxides by 0.42 eV on average (at worst 1.16 too low).", "doubts": ["Some of these results are doubtful; see the notes after them."], "barrier_eV": 3.84, "notes_on_the_results": {"doubts": ["At the highest saddle the closed shell isn't the lowest electronic state. With opposite spins free to part, and no net moment, a single point is lower in r²SCAN by 0.17 eV; in HSE06, on r²SCAN's structure in the smaller cell, by 0.22 eV. At HSE06's own highest saddle no such fall was found. In r²SCAN a state with two unpaired electrons is 0.19 eV lower than the closed shell. The barrier as calculated is the closed shell's, and so may be too high, though another hop, which wasn't tested, could limit its fall. That was in the earlier runs, in which HSE06 also relaxed the structures.", "If the spin changes on the way, to 2 unpaired electrons, the barrier in r²SCAN could be as low as 3.27 eV. The crossing between the spins wasn't calculated.", "If the spin changes on the way, to 2 unpaired electrons, the barrier in HSE06 could be as low as 3.10 eV. The crossing between the spins wasn't calculated. That was in the earlier runs, in which HSE06 also relaxed the structures."]}}, {"method": "HSE06", "program": "dft", "how": "r²SCAN's value, plus the change from r²SCAN to HSE06 in self-consistent single points, in 96 sites at 520 eV with one mean-value k-point.", "known_error": "It missed 5 measured barriers in oxides by 0.44 eV on average (at worst 1.17 too low).", "barrier_eV": 3.91}, {"method": "RPA+ on r²SCAN's orbitals", "program": "dft", "how": "r²SCAN's value, plus the change from r²SCAN to exact exchange with random-phase correlation and a local short-range correction, evaluated once on r²SCAN's orbitals. That is for the whole cell of 96 sites at 500 eV, without the cores' correlation, at the one k-point (½, ½, 0).", "known_error": "It missed 5 measured barriers in oxides by 0.47 eV on average (at worst 1.16 too low). Another k-point moved its change by up to 0.24 eV in a test with a small gap, and by 0.03 or less in four others.", "barrier_eV": 3.85, "each_run_with_its_scf": ["85.2 minutes on 60 vCPUs, with 40 GiB", "69.6 minutes on 60 vCPUs, with 40 GiB"]}, {"method": "RPA+ on HSE06's orbitals", "program": "dft", "how": "HSE06's value, plus the change from HSE06 to exact exchange with random-phase correlation and a local short-range correction, evaluated once on HSE06's orbitals. That is for the whole cell of 96 sites at 500 eV, without the cores' correlation, at the one k-point (½, ½, 0).", "known_error": "It missed 5 measured barriers in oxides by 0.47 eV on average (at worst 1.16 too low). Other k-points moved its change by up to 0.05 eV in five hops in Si and Ge.", "barrier_eV": 3.99, "each_run_with_its_scf": ["97.8 minutes on 60 vCPUs, with 63 GiB", "100.8 minutes on 60 vCPUs, with 63 GiB"]}, {"method": "CCSD(T) embedded in RPA+", "program": "dft", "how": "The value in RPA+ on HSE06's orbitals, plus the change when coupled cluster with singles, doubles and perturbative triples replaces it for a region around the defect, in the same cell and at the same k-point. It keeps about 8 to 11 virtual natural orbitals for each occupied one, with an MP2 correction for more. The rest of the crystal stays in RPA+.", "known_error": "It missed 5 measured barriers in oxides by 0.46 eV on average (at worst 1.13 too low). A larger region or more virtual orbitals moved it by up to 0.03 eV in five simple closed-shell hops.", "why_null": "It wasn't run, since a region of whole shells, with all the nearest neighbours of the atoms that change, would have over about 48 occupied orbitals, the limit that was set for these machines' memory.", "barrier_eV": null}], "structures": {"about": "r²SCAN's places in the smaller cell, in Å, of the atoms near the change, at the minimum and then at the saddle, where like atoms are paired by nearness. The saddle needn't lie beside the minimum, so the arrows needn't show a single hop, and an atom's periodic image may be nearer to the guest than the place that is shown.", "unit_cell_ang": [[5.114, 0.0, 0.0], [0.0, 5.182, 0.0], [-0.871, 0.0, 5.223]], "supercell_ang": [[-1.741, 0.0, 10.446], [9.357, 0.0, 5.223], [-0.871, 10.363, 5.223]], "atoms": ["Ni 0.00 0.00 0.00 → 0.95 -1.33 0.37", "Hf 1.29 -2.43 1.08 → 0.41 -2.73 2.42", "O 0.46 -1.61 -0.79 → 0.63 -1.82 -1.28", "O 2.84 -1.26 0.05 → 2.71 -1.20 -0.01", "O 0.01 -0.80 1.67 → 0.02 -0.78 1.82", "O -0.46 1.61 0.79 → -0.51 1.72 0.81", "O -0.01 0.80 -1.67 → -0.05 0.86 -1.84", "O 1.87 -3.86 2.49 → 1.92 -3.98 2.59", "O -0.48 -3.43 0.81 → -0.57 -3.36 0.82", "O -0.93 -4.33 3.43 → -0.79 -4.17 3.33", "O -0.37 -1.72 4.35 → -0.30 -1.83 4.20", "O 2.29 -3.91 -0.12 → 2.41 -4.04 -0.17", "O 2.32 -1.34 2.67 → 2.21 -1.40 2.82", "Hf 1.91 -0.21 -1.65 → 1.75 -0.09 -1.74", "Hf -1.91 0.21 1.65 → -1.76 0.28 1.53", "O -2.37 -1.26 0.15 → -2.25 -1.23 0.09", "O 2.37 1.26 -0.15 → 2.30 1.29 -0.15", "Hf -1.28 2.43 -1.08 → -1.25 2.37 -1.09", "Hf 0.79 -0.17 3.68 → 0.83 -0.06 3.79", "Hf -1.27 -2.82 -1.08 → -1.25 -2.83 -1.17", "O -2.84 1.26 -0.05 → -2.83 1.27 -0.11", "O 1.44 -3.93 5.09 → 1.46 -3.92 5.10", "Hf 3.47 0.22 1.50 → 3.41 0.20 1.52", "Hf 0.79 -5.41 3.69 → 0.87 -5.52 3.76", "Hf -2.10 -2.82 4.15 → -2.23 -2.80 4.20", "Hf 3.00 -2.80 4.11 → 3.11 -2.81 4.18", "Hf -1.66 -4.95 1.53 → -1.71 -5.03 1.49", "Hf 1.27 2.83 1.08 → 1.22 2.80 1.09"]}, "run_times": ["r²SCAN single point, in the DFT code, 2 runs (97 atoms): 16 to 18 s each on 16 vCPUs (AMD EPYC).", "HSE06 single point, in the DFT code, 2 runs (97 atoms): 106 to 127 s each on 16 vCPUs (AMD EPYC).", "RPA+ single point on r²SCAN's orbitals, in the DFT code, 2 runs (97 atoms): 4,179 to 5,117 s each on 60 vCPUs (Intel Xeon).", "RPA+ single point on HSE06's orbitals, in the DFT code, 2 runs (97 atoms): 5,869 to 6,048 s each on 60 vCPUs (Intel Xeon)."]}